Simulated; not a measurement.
{"film": "NiAl", "face": "NiAl(100)", "precursor": "Ni(iPr-amd)2", "co_reactants": ["AlH3(N(CH3)3)"], "abbreviations": {"HiPr-amd": "N,N'-diisopropylacetamidine, C8H18N2", "iPr-amd": "N,N'-diisopropylacetamidinate, C8H17N2"}, "about": "A calculated cycle of thermal atomic layer deposition (ALD), in growth on one face of the film itself, so it says nothing of nucleation on another material. Its values are calculated, and use a measurement only where they say so. The precursor and the process may never have been tried, and volatility wasn't calculated. * marks an adsorbed species, (g) a gas and (s) a solid. Formulas show which atoms are joined, and no multiple bonds.", "caveat": "In rev-vdW-DF2's tests of this slab with Cl, CO and an adatom, a finer k-mesh than the energies' moved an energy of adsorption by up to 0.02 eV (1.4%), a wider cell (where the site was the same) by 0.007 eV (0.4%), and more held layers by 0.03 eV (1.9%), where the percentages are of those energies' mean size.", "series": ["Thermal ALD on NiAl(100) with AlH3(N(CH3)3), in which the metal's precursor changes", "Thermal ALD on NiAl(100) from Ni(iPr-amd)2, in which the co-reactant changes", "Thermal ALD from Ni(iPr-amd)2 and AlH3(N(CH3)3), in which the film or its face changes"], "conditions": "Ni(iPr-amd)2 at 10 Pa for 2 s, then AlH3(N(CH3)3) at 100 Pa for 10 s, each followed by 5 s in vacuum.", "method": {"slab": "The slab was cut from the crystal at rev-vdW-DF2's lattice (a = 2.881 Å), and is 8.6 Å thick, with its lowest 57% of atoms held and Al outermost. In rev-vdW-DF2 its surface energy is 26% above that of the lowest face that was tried, (110), at chemical potentials midway between those of the film's equilibria with its two neighbouring solids.", "dft": "Plane-wave PAW DFT in our DFT code. Each adsorbed fragment and each step was calculated alone on a slab about 11 to 14 Å wide. Learned potentials proposed poses and paths, and rev-vdW-DF2 gave the structures and the adsorbates' harmonic vibrations. r²SCAN+rVV10, optB88-vdW and RPBE are single points on those. optB88-vdW is close kin to rev-vdW-DF2, so their agreement shows little. RPBE has no dispersion, and can leave a molecule unbound on those structures, which acts as a false barrier to its landing, so its kinetics means little for bulky precursors.", "network": "The steps were listed by rule: the loss of each ligand, the scissions of small fragments, chosen transfers of H and of ligands, and the ways to volatile products. A step outside that list may be faster. A metal complex or silane that any of our cycles doses is taken only in the pose in which it lands, even where a step makes it on the face. Some have a form that is lower by 0.2 to about 2 eV, so such a step can be far too slow. A larger ligand breaks down only by the one or two routes that a rough search with the learned potential PET-MAD found easiest, and takes H in one order. That choice matters: for one Ru precursor, adding other cycles' carbon fragments cut the growth 7 to 600 times, and the precursor's own deposition thousands of times. The co-reactant by itself runs on all this cycle's steps, which depend on the precursor's ligands, so its own deposit, and whether growth counts as self-limited, can differ greatly between cycles on one face.", "rates": "Harmonic transition-state theory, on the adsorbates' own modes less a saddle's lowest, with those under 50 cm⁻¹ raised to that, and ideal gases with their full entropy. There's no tunnelling, and equivalent paths count once. Diffusion and a molecule's landing in its adsorbed state are assumed to have no barrier. An atom joins or leaves a solid, with no barrier, as a bare adatom. On a flat face a lone one usually lies well above the solid, so the last ligand may leave more easily at a real step or island. A metal atom can also do so with one of the face's O, as at a kink, and in a further run with one halogen. Either can give etching, which may or may not be real. Where DFT's layers of a compound film's own elements, or of Al or Zn, gather into islands, atoms also pass straight between those and the solids, which can speed etching as well as growth, though a step's values are a lone adatom's. Other atoms first have to leave theirs.", "simulation": "Our own mean-field rate equations, with 15 sites a nm² and nothing fitted to measurements, ran from the clean face for up to 100 cycles. Residues can go on building up for thousands, so even a growth that isn't marked as still changing may later fall, or stop. By-products never return, one with a metal, Si or B but no C or H leaves no faster than its vapour pressure in that functional allows (where it isn't also a reactant, and the calculated solids and 100 Pa of O2 can make it up; RPBE's is often many powers of ten above the others', and can give false etching), and the face keeps its structure. In a cycle, residues stay on top and block the face, and a solid that their chemical potentials favour is only noted. The precursor was also run by itself, on the steps that all its cycles on this face share, and once more with its metal's carbides, nitrides, oxides and phosphides free to grow and one atomic layer of the film within reach. Any carbon of its own can also become graphite, with no barrier, in a third such run, and in no other. In those three its own O, and its N except on a nitride, are crowded as its other fragments are. No other solid has a surface of its own, so the model can miss the growth of an oxide that ends a real window. The cycles ended sooner only where they repeated exactly, or were very slow to integrate. Any others are marked as still changing if their deposit varied by over 5% plus 0.005 atoms a nm² in the last 30, unless they swing. A swing's mean can depend on the time steps. The metal and each calculated compound of the film's two elements can grow, with no barrier to nucleation or to mixing, though a bare metal atom reaches a compound only through its pure solid, and one atomic layer of the earlier film can react in each cycle, or in the whole of a reactant's run by itself. Many windows rest on that depth. Bare foreign adatoms that are under 1e-20 a site name no solid, unless the face also holds islands of them, or bare carbon chains.", "crowding": "A fragment's binding weakens as in DFT's layers of it, or of one with the same two or more atoms other than H, and steeply beyond the densest, which a small cell can make too sharp for a large ligand. Any other, and NH3, is raised by the layer's spreading pressure times its van der Waals footprint, and if it's volatile by at most its binding. Any attraction in DFT's layers is left out, unless single atoms gather into islands. A gas with a calculated vapour pressure counts as volatile above 1e-4 Pa, a sharp switch that can itself start or stop the growth. Only this cycle's own layers lend their curves, so another cycle on this face may crowd the same fragment differently. A molecule that may lie on top of the layer takes almost no room, so one that evaporates slowly can pile up past a layer. A metal complex's saddle is raised as its reactants are, and any other by the mean of its two sides. There are no hydrogen bonds between unlike species, so NH3 and H2O are hindered too much. In 5678 of our rev-vdW-DF2 calculations of a fragment or a saddle in a layer of another, made after this rule was chosen, the mean rise was 0.52 eV, and 0.80 eV by this rule, whose mean error was 0.50 eV (77% of the rises' mean size). 40% of those layers were of O, CO, Cl or F, and 75% on pure metals. A full layer can jam, since a step's products need their whole size in it, which can give a false lack of growth. Growth can be very sensitive to those sizes: making one residue 7% smaller cut one cycle's a hundredfold, and giving fragments that differ only in H their own sizes, in place of one, moved some onsets by over 200 K, in several functionals alike. The model also assumes that H crowds only H, that bare metal atoms crowd only each other, that a co-reactant's own O, N, halogen, Si, B, Al or Zn species crowd only each other (but for O beside a halide or oxide precursor), and that all the rest crowd each other. In DFT's layers those groups do crowd each other. The assumption stands in for a real layer's defects and for reactions on top of it, so the groups' amounts can add up to more than a real face holds. One further run has a single group. Where a layer was calculated in two cells, and its lone fragment binds more strongly in the wider one than in the narrower, that gain is left out, as is any smaller repulsion. Once off its Al, the alane's amine is crowded with the precursor's residues, on its own layer's curve, but is raised by at most its binding."}, "checks_against_measurements": ["This model missed our pass mark against published processes (70% of each outcome right, and temperatures within 50 K, better than guessing their median and 75% in order). So did an earlier version, whose cases guided its changes. It ran at its own doses, on flat faces, and is fitted to no case, but wasn't built blind to any. Growth counted, self-limited or not, at any temperature that the paper tried, unless one foreign solid stayed favoured. The figures are rev-vdW-DF2's. Its new cases are too few for a pass. Of 6 processes that grew the metal, it grew it in 3, but all of those are just old cases with one more dose. In 6 that grew an oxide or a nitride, it grew no metal, but nothing else either. For 7 precursors, its temperatures of decomposition were a mean 219 K from the published ones (42% of the absolute temperature; +162 K with its sign), or 120 K (23%; +40 K) if their carbon can become graphite, against 85 K for guessing their median. Many of the published ones are only upper bounds, and one is disputed. On the old cases, which are no test of the changes, it grew the metal in 19 of the 24 that did (RPBE in 4, and rev-vdW-DF2 in 2 if every adsorbate crowds every other), and wrongly in 3 of the 11 that didn't. It was off by 78 K (16%; +58 K) in 18 lowest reported temperatures of growth, against 47 K for guessing, and by 267 K (50%; +255 K) in 8 of decomposition, or 126 K (24%; +37 K) with graphite, against 86 K. Temperatures outside 50 to 650 °C count as those ends, and without graphite 9 of the 15 precursors didn't decompose below 650 °C. Most of the processes that grew the metal burn the ligands of Ru, Rh or Ir, and none confirms the model's growth from a chloride, or of a silicide or an aluminide.", "The model also missed our pass mark on published processes for Co, Cu, Ni, Pt, W and four nitrides, with no silicide or aluminide among them. They were listed beforehand, but the model was then changed after runs on closely related cycles, and a few weren't calculated. In rev-vdW-DF2 it grew the metal in 13 of 15 that did (7 if every adsorbate crowds every other, and 4 in RPBE), though two of those were only a Cu precursor's own decomposition. The count stayed at 13 until more of nitrogen's steps were added, which made it 14, but that came after these results had been seen, so the gain is no test. It grew the metal in just 2 of 12 more that had been set aside as poorer tests. It grew a conducting nitride in 2 of 10 that did, and only from 450 °C. Of 28 that gave an oxide, another nitride or nothing, it wrongly grew the conductor in 11 (4 with that crowding), and nothing in 14. With O₂ or O₃ as the only co-reactant, all 12 processes of Co, Cu, Ni and W really gave oxides, but it gave the metal in 7. It was off by a mean 122 K (23% of the absolute temperature; +89 K with its sign) in 11 lowest reported temperatures of growth, most of all on the nitrides, against 79 K for guessing their median. In 11 temperatures of decomposition, many only bounds and none on Cu or Ni, it was off by 264 K (51%; +264 K), or 135 K (26%; +84 K) with graphite, against 66 K. Those figures count as 650 °C the 2 that didn't grow below that, and the 7 that didn't decompose (1 with graphite).", "Against the tabulated enthalpies of 26 whole reactions of 12 precursors (halides, carbonyls and RuO₄), for each molecule of precursor, the mean absolute error was 1.57 eV (47% of the mean size) in rev-vdW-DF2, 1.59 (47%) in r²SCAN+rVV10, 1.94 (57%) in optB88-vdW and 1.76 (52%) in RPBE. Every one was too far uphill in every method, so the methods' spread doesn't show this error. VASP repeated three of them in all but RPBE, and was a further 0.05 to 0.36 eV uphill (2% to 13% of the error). In rev-vdW-DF2, 93 differences between them of over 0.3 eV (5.1 on average) were 15% off, and 95% had the right sign. So rev-vdW-DF2 missed our pass mark (0.5 eV and 15%). For 3 that burn two precursors' ligands, the mean absolute error was 5.53 eV (8.9% of the mean size) in rev-vdW-DF2, 4.46 (7.1%) in r²SCAN+rVV10, 5.67 (9.1%) in optB88-vdW and 4.88 (7.8%) in RPBE. So rev-vdW-DF2 missed our pass mark (the same).", "Against 15 barriers of small molecules on Ru, Rh, Ir and NiAl, derived from measurements (three are those of functionals that match molecular beams, one of them RPBE), the mean absolute error was 0.41 eV (46% of the mean size) in rev-vdW-DF2, 0.50 (55%) in r²SCAN+rVV10, 0.35 (39%) in optB88-vdW and 0.16 (18%) in RPBE. On average rev-vdW-DF2 put the 7 from the gas 0.56 eV (77%) too low, the 5 splittings on the surface 0.29 eV (31%) too low and the 3 recombinations 0.28 eV (22%) too high. In rev-vdW-DF2, 29 differences between them of over 0.2 eV (0.87 on average) were 58% off, and 86% had the right sign. So rev-vdW-DF2 missed our pass mark (0.2 eV and 25%, with differences under 50% off and 85% right in sign). RPBE met it. Trends between faces are barely tested. No measured case had a halogen, a precursor or a large ligand, or was on Mo or a silicide.", "Against 9 binding energies of H, O and small molecules on Ru, Rh and Ir, derived from measurements, the mean absolute error was 0.33 eV (29% of the mean size) in rev-vdW-DF2, 0.49 (43%) in r²SCAN+rVV10, 0.33 (29%) in optB88-vdW and 0.29 (25%) in RPBE. In rev-vdW-DF2, all of them were too strong. RPBE's error is mostly that of NH₃ and two alkanes, which it binds too weakly or not at all. In rev-vdW-DF2, 7 differences between them of over 0.2 eV (0.61 on average) were 25% off, and 100% had the right sign. So rev-vdW-DF2 missed our pass mark (0.2 eV and 25%, with differences under 50% off and 85% right in sign). Trends between faces are barely tested. No measured case had a halogen, a precursor or a large ligand, or was on Mo or a compound."], "this_network": {"fragments": 91, "steps": {"with a saddle": 120, "with no saddle on their lowest proposed path": 1, "with an estimated top": 6}, "layers": 15}, "how_steps_are_given": "Each functional's list is the reaction energy and the barrier (electronic, in eV), and log10 of the rate constant per second at 200, 300 and 400 °C. All are for the bare face, and count from reactants that lie apart, so crowding changes them. A rate is the constant times each reactant's coverage, and a landing's is for one site at its dose's pressure. The bonds and the prefactor are rev-vdW-DF2's, and the prefactor goes with the electronic barrier at 300 °C. The lists of fastest steps rank only scissions, chosen transfers and desorption, and not additions or most other reverse steps, which may be faster.", "cycle": {"simulation": "rev-vdW-DF2's at 400 °C", "outcome": "the cycles deposit an excess of the co-reactant's metal, with solid AlN favoured; the co-reactant by itself, from the clean face, goes on depositing its own metal", "route": "A closed route for one unit of film, which doesn't run at any useful rate. It's pieced together from the commonest steps in any of that simulation's cycles, with a preference for taking up a co-reactant and for ordinary by-products.", "net": {"reaction": "Ni(iPr-amd)2(g) + AlH3(N(CH3)3)(g) → NiAl(s) + 2 CH3CH(CH3)NC(CH3)NC(CH3)CH3(g) + N(CH3)3(g) + 5/2 H2(g)", "electronic energy, and free energy at 200, 300 and 400 °C with each gas at 1 bar, in eV": {"rev-vdW-DF2": [-0.5, -3.42, -3.95, -4.47], "r²SCAN+rVV10": [-0.25, -3.17, -3.69, -4.22], "optB88-vdW": [-0.21, -3.12, -3.65, -4.17], "RPBE": [-1.39, -4.31, -4.83, -5.36]}, "agreement": "The functionals agree on the sign at 300 °C, where they differ by up to 1.18 eV, or 29% of its mean size.", "by_other_methods": {"about": "Enthalpy at 298 K, partly from measurement. The gases and the solid's free atoms are in each method, in Gaussians, with rev-vdW-DF2's vibrations. The atoms condense by their elements' measured enthalpies of sublimation (CRC Handbook, 2000), and a compound forms from its elements in rev-vdW-DF2. It has no spin–orbit coupling, whose lowering of a heavy atom would put deposition further downhill. No rate or simulation uses it. Against the tabulated enthalpies of 12 reductions of gaseous halides and oxides by H₂, the mean absolute error was 0.46 eV (20% of the mean size) in ωB97M-V, 0.55 (23%) in ωB97M(2) and 0.35 (15%) in CCSD(T). So ωB97M-V missed our pass mark (0.5 eV and 15%). On the 26 reactions by which the slabs' methods were checked, the mean absolute error was 0.72 eV (21% of the mean size) in ωB97M-V, 0.85 (25%) in ωB97M(2) and 0.32 (9.4%) in CCSD(T). On the 3 that burn ligands, the mean absolute error was 1.68 eV (2.7% of the mean size) in ωB97M-V, 1.68 (2.7%) in ωB97M(2) and 0.32 (2.1%) in CCSD(T) (on the 1 that gave a value). No scored case had Rh or Ir. The double hybrid ωB97M(2) can break down on Ni and Co complexes: it gives 4.0 eV for Ni(CO)4 → Ni + 4 CO, over twice CCSD(T)'s 1.9. No scored case had Co.", "enthalpy_at_25_°C_eV": {"ωB97M-V": -0.55, "ωB97M(2)": -0.24}}}, "doses": [{"dose": "Ni(iPr-amd)2", "sum": "Ni(iPr-amd)2(g) + Al* → NiAl(s) + 2 CH3CH(CH3)NC(CH3)NC(CH3)CH3(g) + H2(g)", "steps": [{"step": "Ni(iPr-amd)2(g) → Ni(iPr-amd)2*", "rev-vdW-DF2": [-1.11, 0.0, 3.6, 3.6, 3.6], "r²SCAN+rVV10": [-1.09, 0.0, 3.6, 3.6, 3.6], "optB88-vdW": [-1.41, 0.0, 3.6, 3.6, 3.6], "RPBE": [0.8, 0.8, -11.6, -10.0, -8.9]}, {"step": "Ni(iPr-amd)2* → Ni(CH3CH(CH3)NC(CH3)NC(CH3)CH3)(iPr-amd)* + H*", "rev-vdW-DF2": [-4.72, 0.0, 13.0, 13.1, 13.1], "r²SCAN+rVV10": [-4.91, 0.0, 13.0, 13.1, 13.1], "optB88-vdW": [-4.68, 0.0, 13.0, 13.1, 13.1], "RPBE": [-2.97, 0.0, 13.0, 13.1, 12.6], "bonds_at_the_saddle": "C–H 1.41 Å", "log10_prefactor": 13.1}, {"step": "Ni(CH3CH(CH3)NC(CH3)NC(CH3)CH3)(iPr-amd)* → Ni(iPr-amd)* + CH3CH(CH3)NC(CH3)NC(CH3)CH3*", "note": "Its top isn't a converged saddle, but is held where a learned potential's was.", "rev-vdW-DF2": [-1.29, 0.62, 6.0, 7.2, 8.0], "r²SCAN+rVV10": [-1.38, 0.71, 5.1, 6.4, 7.4], "optB88-vdW": [-1.28, 0.62, 6.0, 7.2, 8.1], "RPBE": [-1.68, 0.54, 6.9, 8.0, 8.7], "log10_prefactor": 12.7}, {"step": "Ni(iPr-amd)* → Ni(CH3CH(CH3)NC(CH3)NC(CH3)CH3)* + H*", "rev-vdW-DF2": [-0.19, 0.65, 7.3, 8.3, 9.0], "r²SCAN+rVV10": [-0.15, 0.6, 7.9, 8.8, 9.4], "optB88-vdW": [-0.22, 0.74, 6.3, 7.5, 8.4], "RPBE": [-0.58, 0.7, 6.8, 7.9, 8.7], "bonds_at_the_saddle": "C–H 1.57 Å", "log10_prefactor": 14.0}, {"step": "Ni(CH3CH(CH3)NC(CH3)NC(CH3)CH3)* → Ni* + CH3CH(CH3)NC(CH3)NC(CH3)CH3*", "rev-vdW-DF2": [-0.26, 1.05, 1.2, 3.2, 4.5], "r²SCAN+rVV10": [-0.11, 1.27, -1.1, 1.2, 2.9], "optB88-vdW": [-0.32, 0.98, 2.0, 3.8, 5.1], "RPBE": [-0.24, 1.19, -0.2, 2.0, 3.5], "bonds_at_the_saddle": "Ni–N 3.52 Å", "log10_prefactor": 12.4}, {"step": "CH3CH(CH3)NC(CH3)NC(CH3)CH3* → CH3CH(CH3)NC(CH3)NC(CH3)CH3(g)", "times": "2", "rev-vdW-DF2": [3.55, 3.55, -16.9, -10.5, -5.9], "r²SCAN+rVV10": [3.79, 3.79, -19.4, -12.5, -7.7], "optB88-vdW": [3.7, 3.7, -18.5, -11.8, -7.1], "RPBE": [1.77, 1.77, 2.0, 5.2, 7.4], "log10_prefactor": 20.8}, {"step": "2 H* → H2*", "rev-vdW-DF2": [1.0, 1.2, 0.7, 2.9, 4.5], "r²SCAN+rVV10": [1.13, 1.35, -0.9, 1.6, 3.4], "optB88-vdW": [1.07, 1.28, -0.2, 2.2, 3.9], "RPBE": [0.84, 1.16, 1.1, 3.3, 4.8], "bonds_at_the_saddle": "H–H 0.83 Å", "log10_prefactor": 13.5}, {"step": "H2* → H2(g)", "rev-vdW-DF2": [0.04, 0.04, 11.3, 11.2, 11.1], "r²SCAN+rVV10": [0.03, 0.03, 11.4, 11.3, 11.2], "optB88-vdW": [0.05, 0.05, 11.2, 11.1, 11.0], "RPBE": [0.0, 0.0, 11.7, 11.5, 11.4], "log10_prefactor": 11.5}, {"step": "Ni* → Ni(s)", "reaction_energy_eV": {"rev-vdW-DF2": 0.21, "r²SCAN+rVV10": -0.05, "optB88-vdW": 0.28, "RPBE": 0.38}}, {"step": "Ni(s) + Al* → NiAl(s)", "reaction_energy_eV": {"rev-vdW-DF2": -0.79, "r²SCAN+rVV10": -0.84, "optB88-vdW": -0.71, "RPBE": -0.78}}]}, {"dose": "AlH3(N(CH3)3)", "sum": "AlH3(N(CH3)3)(g) → Al* + N(CH3)3(g) + 3/2 H2(g)", "steps": [{"step": "AlH3(N(CH3)3)(g) → AlH3(N(CH3)3)*", "rev-vdW-DF2": [-2.79, 0.0, 4.9, 4.9, 4.9], "r²SCAN+rVV10": [-3.17, 0.0, 4.9, 4.9, 4.9], "optB88-vdW": [-2.75, 0.0, 4.9, 4.9, 4.9], "RPBE": [-1.94, 0.0, 4.9, 4.9, 4.9]}, {"step": "AlH3(N(CH3)3)* → AlH2(N(CH3)3)* + H*", "rev-vdW-DF2": [0.07, 0.52, 8.4, 9.3, 9.9], "r²SCAN+rVV10": [0.14, 0.6, 7.5, 8.5, 9.3], "optB88-vdW": [0.06, 0.53, 8.3, 9.2, 9.8], "RPBE": [0.02, 0.51, 8.5, 9.4, 10.0], "bonds_at_the_saddle": "Al–H 2.87 Å", "log10_prefactor": 13.8}, {"step": "AlH2(N(CH3)3)* → AlH(N(CH3)3)* + H*", "rev-vdW-DF2": [-0.18, 0.32, 10.2, 10.8, 11.1], "r²SCAN+rVV10": [-0.18, 0.4, 9.4, 10.1, 10.6], "optB88-vdW": [-0.2, 0.32, 10.2, 10.8, 11.2], "RPBE": [-0.25, 0.28, 10.6, 11.1, 11.4], "bonds_at_the_saddle": "Al–H 2.92 Å", "log10_prefactor": 13.6}, {"step": "AlH(N(CH3)3)* → Al(N(CH3)3)* + H*", "rev-vdW-DF2": [-0.36, 0.3, 10.3, 10.9, 11.2], "r²SCAN+rVV10": [-0.34, 0.39, 9.3, 10.0, 10.5], "optB88-vdW": [-0.4, 0.29, 10.4, 10.9, 11.3], "RPBE": [-0.45, 0.29, 10.4, 10.9, 11.3], "bonds_at_the_saddle": "Al–H 2.83 Å", "log10_prefactor": 13.5}, {"step": "Al(N(CH3)3)* → Al* + N(CH3)3*", "rev-vdW-DF2": [0.01, 0.87, 4.8, 6.4, 7.4], "r²SCAN+rVV10": [0.06, 1.04, 3.1, 4.9, 6.2], "optB88-vdW": [0.0, 0.84, 5.1, 6.6, 7.7], "RPBE": [0.32, 0.8, 5.6, 7.0, 8.0], "bonds_at_the_saddle": "Al–N 3.44 Å", "log10_prefactor": 14.0}, {"step": "N(CH3)3* → N(CH3)3(g)", "rev-vdW-DF2": [1.19, 1.19, 5.3, 7.2, 8.6], "r²SCAN+rVV10": [1.28, 1.28, 4.3, 6.4, 7.9], "optB88-vdW": [1.25, 1.25, 4.6, 6.7, 8.2], "RPBE": [0.35, 0.35, 13.0, 13.1, 13.1], "log10_prefactor": 17.7}, {"step": "2 H* → H2*", "times": "3/2", "values": "as above"}, {"step": "H2* → H2(g)", "times": "3/2", "values": "as above"}]}]}, "competing_reactions": {"fastest_steps_of_each_reactant_and_ligand": {"Ni(iPr-amd)2*": [{"step": "Ni(iPr-amd)2* → Ni(CH3CH(CH3)NC(CH3)NC(CH3)CH3)(iPr-amd)* + H*", "values": "as above"}, {"step": "Ni(iPr-amd)2* + H* → Ni(iPr-amd)* + HiPr-amd*", "note": "Its top isn't a converged saddle, but is held where a learned potential's was.", "rev-vdW-DF2": [-5.38, 0.0, 13.0, 13.1, 13.1], "r²SCAN+rVV10": [-5.71, 0.0, 13.0, 13.1, 13.1], "optB88-vdW": [-5.19, 0.0, 13.0, 13.0, 12.6], "RPBE": [-3.87, 1.19, -1.0, 1.0, 2.4], "log10_prefactor": 13.1}, {"step": "Ni(iPr-amd)2* → Ni(iPr-amd)2(g)", "rev-vdW-DF2": [1.11, 1.11, 7.9, 9.9, 11.3], "r²SCAN+rVV10": [1.09, 1.09, 8.2, 10.1, 11.4], "optB88-vdW": [1.41, 1.41, 4.7, 7.2, 9.0], "RPBE": [-0.8, 0.0, 13.0, 13.1, 13.1], "log10_prefactor": 19.6}], "AlH3(N(CH3)3)*": [{"step": "AlH3(N(CH3)3)* → AlH2(N(CH3)3)* + H*", "values": "as above"}, {"step": "AlH3(N(CH3)3)* → AlH3* + N(CH3)3*", "rev-vdW-DF2": [0.12, 1.04, 3.9, 5.7, 7.0], "r²SCAN+rVV10": [0.23, 1.27, 1.5, 3.7, 5.3], "optB88-vdW": [0.12, 1.02, 4.1, 5.9, 7.1], "RPBE": [0.3, 0.79, 6.5, 7.9, 8.8], "bonds_at_the_saddle": "Al–N 3.63 Å", "log10_prefactor": 14.9}, {"step": "AlH3(N(CH3)3)* → AlH3(N(CH3)3)(g)", "rev-vdW-DF2": [2.79, 2.79, -11.0, -6.0, -2.5], "r²SCAN+rVV10": [3.17, 3.17, -15.0, -9.3, -5.3], "optB88-vdW": [2.75, 2.75, -10.6, -5.7, -2.2], "RPBE": [1.94, 1.94, -1.9, 1.5, 3.9], "log10_prefactor": 18.6}], "iPr-amd*": [{"step": "iPr-amd* → CH3CH(CH3)NCCH3* + CH3CH(CH3)N*", "rev-vdW-DF2": [-0.56, 0.2, 11.0, 11.3, 11.4], "r²SCAN+rVV10": [-0.46, 0.21, 10.9, 11.1, 11.3], "optB88-vdW": [-0.68, 0.13, 11.8, 11.9, 11.9], "RPBE": [-0.54, 0.48, 8.1, 8.8, 9.3], "bonds_at_the_saddle": "C–N 1.92 Å", "log10_prefactor": 13.0}, {"step": "iPr-amd* → CH3CH(CH3)NC(CH3)NC(CH3)CH3* + H*", "rev-vdW-DF2": [-0.14, 0.63, 6.8, 7.6, 8.2], "r²SCAN+rVV10": [-0.12, 0.64, 6.7, 7.6, 8.2], "optB88-vdW": [-0.2, 0.63, 6.8, 7.7, 8.2], "RPBE": [0.02, 1.07, 2.1, 3.8, 4.9], "bonds_at_the_saddle": "C–H 1.61 Å", "log10_prefactor": 13.2}], "N(CH3)3*": [{"step": "N(CH3)3* → N(CH3)3(g)", "values": "as above"}, {"step": "N(CH3)3* → CH3N(CH2)CH3* + H*", "rev-vdW-DF2": [-0.71, 1.11, 2.6, 4.4, 5.6], "r²SCAN+rVV10": [-0.79, 1.12, 2.5, 4.3, 5.5], "optB88-vdW": [-0.77, 1.17, 2.0, 3.8, 5.1], "RPBE": [-0.56, 1.29, 0.7, 2.8, 4.2], "bonds_at_the_saddle": "C–H 1.49 Å", "log10_prefactor": 14.1}]}, "the_precursor_alone": {"about": "One dose and purge of the precursor on the clean face at 400 °C, in rev-vdW-DF2's simulation.", "gases_given_off_less_taken_up_per_nm2": {"H2(g)": 5.5, "Ni(iPr-amd)2(g)": -0.6, "CH3CH(CH3)NC(CH3)NC(CH3)CH3(g)": 0.035}, "left_on_each_nm2": {"CH2C(CH2)N*": 2.1, "C2*": 1.1, "Ni*": 0.97, "Al*": 0.31, "N*": 0.26, "CHCHCH*": 0.24}, "one_of_its_routes": "Ni(iPr-amd)2(g) → Ni* + 4 CH2C(CH2)N* + 9 H2(g) + 2 C2*", "steps": [{"step": "Ni(iPr-amd)2(g) → Ni(iPr-amd)2*", "values": "as above"}, {"step": "Ni(iPr-amd)2* → Ni(CH3CH(CH3)NC(CH3)NC(CH3)CH3)(iPr-amd)* + H*", "values": "as above"}, {"step": "Ni(CH3CH(CH3)NC(CH3)NC(CH3)CH3)(iPr-amd)* → Ni(iPr-amd)* + CH3CH(CH3)NC(CH3)NC(CH3)CH3*", "values": "as above"}, {"step": "Ni(iPr-amd)* → Ni* + iPr-amd*", "note": "Its lowest proposed path had no saddle. Any further barrier is the height of a pose on that path over the lowest one.", "rev-vdW-DF2": [-0.3, 0.74, 5.9, 7.3, 8.4], "r²SCAN+rVV10": [-0.14, 0.85, 4.8, 6.4, 7.6], "optB88-vdW": [-0.35, 0.72, 6.1, 7.5, 8.5], "RPBE": [-0.85, 0.72, 6.2, 7.6, 8.5], "log10_prefactor": 13.9}, {"step": "iPr-amd* → CH3CH(CH3)NCCH3* + CH3CH(CH3)N*", "times": "2", "values": "as above"}, {"step": "CH3CH(CH3)NCCH3* → CH3C(CH3)NCCH3* + H*", "times": "2", "rev-vdW-DF2": [0.33, 0.88, 4.5, 5.9, 6.9], "r²SCAN+rVV10": [0.41, 0.91, 4.1, 5.6, 6.7], "optB88-vdW": [0.31, 0.91, 4.2, 5.7, 6.7], "RPBE": [0.48, 0.97, 3.6, 5.1, 6.3], "bonds_at_the_saddle": "C–H 1.59 Å", "log10_prefactor": 13.7}, {"step": "CH3C(CH3)NCCH3* → CH3C(CH3)N* + CH3C*", "times": "2", "rev-vdW-DF2": [-0.93, 0.77, 6.6, 8.0, 9.0], "r²SCAN+rVV10": [-1.08, 0.55, 9.0, 10.0, 10.7], "optB88-vdW": [-0.99, 0.72, 7.1, 8.4, 9.4], "RPBE": [-1.37, 0.62, 8.2, 9.3, 10.1], "bonds_at_the_saddle": "C–N 1.84 Å", "log10_prefactor": 14.8}, {"step": "CH3CH(CH3)N* → CH3C(CH3)N* + H*", "times": "2", "rev-vdW-DF2": [-0.41, 0.17, 12.0, 12.1, 12.2], "r²SCAN+rVV10": [-0.47, 0.13, 12.5, 12.5, 12.5], "optB88-vdW": [-0.42, 0.2, 11.7, 11.9, 12.0], "RPBE": [-0.45, 0.31, 10.5, 10.9, 11.2], "bonds_at_the_saddle": "C–H 1.54 Å", "log10_prefactor": 13.6}, {"step": "CH3C(CH3)N* → CH3C(CH2)N* + H*", "times": "4", "rev-vdW-DF2": [-0.44, 0.91, 3.7, 5.1, 6.1], "r²SCAN+rVV10": [-0.51, 1.0, 2.8, 4.3, 5.4], "optB88-vdW": [-0.49, 0.89, 3.9, 5.2, 6.2], "RPBE": [-0.14, 1.12, 1.5, 3.2, 4.5], "bonds_at_the_saddle": "C–H 1.70 Å", "log10_prefactor": 13.1}, {"step": "CH3C(CH2)N* → CH2C(CH2)N* + H*", "times": "4", "rev-vdW-DF2": [-0.96, 0.88, 4.8, 6.1, 7.1], "r²SCAN+rVV10": [-1.03, 1.01, 3.4, 5.0, 6.1], "optB88-vdW": [-1.01, 0.84, 5.1, 6.4, 7.4], "RPBE": [-0.79, 0.97, 3.8, 5.3, 6.4], "bonds_at_the_saddle": "C–H 1.81 Å", "log10_prefactor": 13.9}, {"step": "CH3C* → CH2C* + H*", "times": "2", "rev-vdW-DF2": [0.03, 1.3, -0.2, 2.0, 3.5], "r²SCAN+rVV10": [-0.07, 1.39, -1.1, 1.3, 2.9], "optB88-vdW": [0.02, 1.29, 0.0, 2.1, 3.6], "RPBE": [0.3, 1.48, -2.1, 0.4, 2.2], "bonds_at_the_saddle": "C–H 1.51 Å", "log10_prefactor": 13.4}, {"step": "CH2C* → CHC* + H*", "times": "2", "rev-vdW-DF2": [-0.05, 0.9, 4.8, 6.2, 7.3], "r²SCAN+rVV10": [0.01, 0.95, 4.3, 5.8, 6.9], "optB88-vdW": [-0.11, 0.88, 5.0, 6.4, 7.4], "RPBE": [0.05, 1.01, 3.6, 5.3, 6.4], "bonds_at_the_saddle": "C–H 1.84 Å", "log10_prefactor": 14.1}, {"step": "CHC* → C2* + H*", "times": "2", "rev-vdW-DF2": [0.21, 1.21, 1.5, 3.5, 5.0], "r²SCAN+rVV10": [0.24, 1.19, 1.7, 3.8, 5.2], "optB88-vdW": [0.12, 1.17, 1.9, 3.9, 5.3], "RPBE": [0.28, 1.26, 0.9, 3.1, 4.6], "bonds_at_the_saddle": "C–H 1.85 Å", "log10_prefactor": 14.2}, {"step": "CH3CH(CH3)NC(CH3)NC(CH3)CH3* + H* → iPr-amd*", "rev-vdW-DF2": [0.14, 0.77, 3.9, 5.3, 6.3], "r²SCAN+rVV10": [0.12, 0.76, 4.1, 5.4, 6.4], "optB88-vdW": [0.2, 0.83, 3.3, 4.8, 5.8], "RPBE": [-0.02, 1.05, 1.0, 2.9, 4.2], "bonds_at_the_saddle": "C–H 1.61 Å", "log10_prefactor": 12.1}, {"step": "2 H* → H2*", "times": "9", "values": "as above"}, {"step": "H2* → H2(g)", "times": "9", "values": "as above"}]}, "by_thermodynamics": {"about": "Each reactant's most favourable overall reaction by itself or with the film, whatever its rate, among the calculated solids and this network's gases, by rev-vdW-DF2's free energy at 300 °C.", "Ni(iPr-amd)2": {"reaction": "23/2 NiAl(s) + Ni(iPr-amd)2(g) → 5/2 Ni5Al3(s) + 4 AlN(s) + 15/2 C(s) + 17/2 CH4(g)", "electronic energy, and free energy at 200, 300 and 400 °C with each gas at 1 bar, in eV": {"rev-vdW-DF2": [-12.91, -17.78, -18.63, -19.46], "r²SCAN+rVV10": [-13.22, -18.09, -18.94, -19.77], "optB88-vdW": [-13.97, -18.84, -19.69, -20.52], "RPBE": [-11.65, -16.52, -17.37, -18.2]}, "agreement": "The functionals agree on the sign at 300 °C, where they differ by up to 2.32 eV, or 12% of its mean size."}, "AlH3(N(CH3)3)": {"reaction": "AlH3(N(CH3)3)(g) → AlN(s) + 3 CH4(g)", "electronic energy, and free energy at 200, 300 and 400 °C with each gas at 1 bar, in eV": {"rev-vdW-DF2": [-4.87, -5.97, -6.21, -6.44], "r²SCAN+rVV10": [-5.29, -6.39, -6.63, -6.86], "optB88-vdW": [-4.94, -6.04, -6.27, -6.5], "RPBE": [-4.98, -6.09, -6.32, -6.55]}, "agreement": "The functionals agree on the sign at 300 °C, where they differ by up to 0.42 eV, or 7% of its mean size."}}, "decomposition_in_the_gas": {"method": "Single points in Gaussian bases in our DFT code, on PBE0-D3(BJ) structures, for the single steps that a search with the learned potential OrbMol-v2 found likeliest. Saddles have transition-state theory's rates, and bonds that break without one a ceiling, from rejoining at every collision. The rates are for 10 Pa of the vapour in 100 Pa of N2, and are forward ones alone, so less is lost where the products rejoin. Surfaces, chains and routes of several steps aren't counted, and can be far faster. Against 5 measured rates of silanes' and aluminium alkyls' eliminations at high pressure, the rates were off by a mean factor of 18.1 in ωB97M-V, 19.8 in PBE0-D3(BJ) and 86.0 in r²SCAN-D4. As free-energy barriers, in ωB97M-V, 8 differences between them of over 0.2 eV (0.68 on average) were 29% off, and 100% had the right sign. So ωB97M-V missed our pass mark (tenfold, with differences under 50% off and 85% right in sign). No transition metal's rate was checked, nor the slowing at low pressure. These rates aren't in the simulation.", "Ni(iPr-amd)2": {"no_result": "It isn't given here."}, "AlH3(N(CH3)3)": {"fastest_at_400_°C": "AlH3(N(CH3)3) → AlH3 + N(CH3)3", "log10 of a ceiling on the calculated channels' forward rate per second at 200, 300 and 400 °C": {"ωB97M-V": [2.3, 4.2, 5.3], "PBE0-D3(BJ)": [2.3, 4.2, 5.3], "r²SCAN-D4": [2.0, 4.1, 5.2], "ωB97M(2)": [2.2, 4.2, 5.3], "CCSD(T)": [2.1, 4.1, 5.3]}}}}, "simulated_growth": {"about": "Simulated every 25 °C. Growth is the metal's atoms a nm² in the last cycle, and counts from 0.15. It's unlimited, as in chemical vapour deposition, if it's over 30 or if a dose of the precursor by itself still deposits over a quarter as much after 200 to 1,900 s of it, on the shared steps, which lack any traps or routes that this cycle's add. That deposit may then still be changing, by tenfold or more. What one reactant deposits otherwise is named at about that share, and etching is a net loss of the metal. Such rates assume an endless supply of gas. Self-limited growth needn't be saturated, since the cycle may clear the residues that stop a reactant by itself. A window is where growth is self-limited, the metal's share of the deposit is within 9 at.% of the film's, the precursor doesn't go on depositing with its residues, and no foreign solid is named. One is named only if it's favoured at the end of every dose (in unlimited growth, of the precursor's), among the elements and the incomplete set of compounds, nearly all binary, that were calculated. The face also has to hold over one atom a nm² of each of its foreign elements, even if only in whole ligands, so a solid may be favoured within a window too. Of several, the one that gains most for each of its atoms is named, though another may be more stable. All four functionals put every checked deposition from a halide, a carbonyl or RuO4 too far uphill, by about half of its enthalpy's mean size, so a lack of growth, or etching, may be false even where they agree.", "doubt": "The precursor's carbon has no sink in the model's main runs, so any that stays shuts the face, and limits the growth by assumption. A lack of deposition by the precursor alone, or a window's upper end, is therefore no sign that it's stable. In the other limit, if its carbon can also become graphite with no barrier, which may be too easy, the precursor alone still stops up to 650 °C in rev-vdW-DF2. Other residues, or fragments that don't reach bare C, can still shut the face, so that is no sign of stability either.", "rev-vdW-DF2": {"outcomes": {"50 to 200 °C": "the cycles deposit an excess of the co-reactant's metal, with solid AlN favoured; the co-reactant by itself, from the clean face, goes on depositing its own metal", "225 to 300 °C": "the cycles deposit an excess of the co-reactant's metal, with solid AlN favoured", "325 to 650 °C": "the cycles deposit an excess of the co-reactant's metal, with solid AlN favoured; the co-reactant by itself, from the clean face, goes on depositing its own metal"}, "°C": [100, 150, 200, 250, 300, 350, 400], "Ni in a cycle": [0, 0, 0.013, 0.015, 0.017, 0.02, 0.035], "Al in a cycle": [640, 20000, 320000, 2800000, 11000000, 11000000, 11000000], "Ni from the precursor alone, with no sink for its carbon": [0, 0, 0, 0, 0, 0, 0], "Ni from the precursor alone, if its residues can form solids, and its carbon graphite, with no barrier": [0, 0, 0, 0, 0, 0, 0], "atoms from AlH3(N(CH3)3) alone, in one dose after a long exposure of the clean face": [640, 20000, 70000, 0, 0.014, 59000, 310000], "C left in broken ligands by its first dose": [14, 12, 12, 11, 9.6, 9.5, 9.4]}, "r²SCAN+rVV10": {"outcomes": {"50 to 75 °C": "no growth of NiAl, with solid AlN favoured", "100 to 125 °C": "the cycles deposit an excess of the co-reactant's metal, with solid AlN favoured; the co-reactant by itself, from the clean face, goes on depositing its own metal", "150 to 175 °C": "the cycles deposit an excess of the co-reactant's metal, with solid C favoured; the co-reactant by itself, from the clean face, goes on depositing its own metal", "200 to 250 °C": "the cycles deposit an excess of the co-reactant's metal, with solid AlN favoured; the co-reactant by itself, from the clean face, goes on depositing its own metal", "275 to 300 °C": "the cycles deposit an excess of the co-reactant's metal, with solid AlN favoured", "325 to 650 °C": "the cycles deposit an excess of the co-reactant's metal, with solid AlN favoured; the co-reactant by itself, from the clean face, goes on depositing its own metal"}, "°C": [100, 150, 200, 250, 300, 350, 400], "Ni in a cycle": [0.0057, 0, 0, 0, 0.017, 0.019, 0.023], "Al in a cycle": [1.4, 47, 1400, 23000, 230000, 1600000, 8300000], "Ni from the precursor alone, with no sink for its carbon": [0, 0, 0, 0, 0, 0, 0], "Ni from the precursor alone, if its residues can form solids, and its carbon graphite, with no barrier": [0, 0, 0, 0, 0, 0, 0], "atoms from AlH3(N(CH3)3) alone, in one dose after a long exposure of the clean face": [0.88, 48, 1300, 6300, 0, 2900, 20000], "still_changing_in_the_last_cycle": "75 °C", "C left in broken ligands by its first dose": [14, 13, 12, 11, 10, 9.8, 9.6], "at_75_°C_where_the_cycles_give_no_growth": {"left_on_each_nm2": {"H*": 6.8, "Al*": 4.7, "AlH3(N(CH3)3)*": 3.7, "CH2C(CH2)N*": 3.0}, "most_limiting_step": "AlH3(N(CH3)3)* → AlH3* + N(CH3)3*, in the dose and purge of AlH3(N(CH3)3). Its barrier on the bare face is 1.27 eV. Made ten times faster both ways, it raises the growth a few cycles later from 0.0015 to 0.0057, the most of 20 tried that pile up no residue. Over the last 20 of 200 more cycles the mean growth is 0.0054 with that haste, and 0.0015 without."}}, "optB88-vdW": {"outcomes": {"50 to 200 °C": "the cycles deposit an excess of the co-reactant's metal, with solid AlN favoured; the co-reactant by itself, from the clean face, goes on depositing its own metal", "225 to 275 °C": "the cycles deposit an excess of the co-reactant's metal, with solid AlN favoured", "300 to 475 °C": "the cycles deposit an excess of the co-reactant's metal, with solid AlN favoured; the co-reactant by itself, from the clean face, goes on depositing its own metal", "500 to 550 °C": "the cycles deposit an excess of the co-reactant's metal, off the film's composition, with solid AlN favoured; the co-reactant by itself, from the clean face, goes on depositing its own metal", "575 to 650 °C": "the cycles deposit an excess of the co-reactant's metal, with solid AlN favoured; the co-reactant by itself, from the clean face, goes on depositing its own metal"}, "°C": [100, 150, 200, 250, 300, 350, 400], "Ni in a cycle": [0.0074, 0.011, 0.013, 0.015, 0.018, 0.023, 0.042], "Al in a cycle": [1200, 30000, 270000, 1200000, 2900000, 7000000, 11000000], "Ni from the precursor alone, with no sink for its carbon": [0, 0, 0, 0, 0, 0, 0], "Ni from the precursor alone, if its residues can form solids, and its carbon graphite, with no barrier": [0, 0, 0, 0, 0, 0, 0], "atoms from AlH3(N(CH3)3) alone, in one dose after a long exposure of the clean face": [1200, 29000, 230000, 0, 14000, 30000, 150000], "C left in broken ligands by its first dose": [14, 13, 12, 12, 10, 9.7, 9.5]}, "RPBE": {"outcomes": {"50 to 650 °C": "the cycles deposit an excess of the co-reactant's metal; the co-reactant by itself, from the clean face, goes on depositing its own metal"}, "°C": [100, 150, 200, 250, 300, 350, 400], "Ni in a cycle": [0, 0, 0, 0, 0, 0, 0], "Al in a cycle": [830, 8100, 70000, 370000, 1000000, 2200000, 3700000], "Ni from the precursor alone, with no sink for its carbon": [0, 0, 0, 0, 0, 0, 0], "Ni from the precursor alone, if its residues can form solids, and its carbon graphite, with no barrier": [0, 0, 0, 0, 0, 0, 0], "atoms from AlH3(N(CH3)3) alone, in one dose after a long exposure of the clean face": [830, 8100, 70000, 370000, 1000000, 2200000, 3700000], "C left in broken ligands by its first dose": [0, 0, 0, 0, 0, 0, 0]}, "rev-vdW-DF2, if every adsorbate crowds every other": {"50 °C": "the cycles deposit an excess of the co-reactant's metal; the co-reactant by itself, from the clean face, goes on depositing its own metal", "75 °C": "the cycles deposit an excess of the co-reactant's metal, with solid Al4C3 favoured; the co-reactant by itself, from the clean face, goes on depositing its own metal", "100 to 375 °C": "the cycles deposit an excess of the co-reactant's metal, with solid AlN favoured; the co-reactant by itself, from the clean face, goes on depositing its own metal", "400 to 650 °C": "the cycles deposit an excess of the co-reactant's metal; the co-reactant by itself, from the clean face, goes on depositing its own metal"}}, "one_simulated_cycle": {"about": "Cycle 100 of rev-vdW-DF2's simulation at 400 °C, on each nm². Only the largest amounts are given.", "doses": [{"dose": "Ni(iPr-amd)2", "gases_given_off_less_taken_up": {"H2(g)": 0.28, "Ni(iPr-amd)2(g)": -0.035, "CH3CH(CH3)NC(CH3)NC(CH3)CH3(g)": 0.028}, "left_after_its_purge": {"Al*": 10, "CHCN*": 2.9, "CH2C(CH2)N*": 1.3, "N*": 0.28, "AlH*": 0.15, "C*": 0.096}, "change_in_solids": {"NiAl3(s)": 0.031, "Al(s)": 0.03}}, {"dose": "AlH3(N(CH3)3)", "gases_given_off_less_taken_up": {"H2(g)": 16000000, "AlH3(N(CH3)3)(g)": -11000000, "N(CH3)3(g)": 11000000, "AlH3(g)": 0.5, "CH4(g)": 0.18, "NH3(g)": 0.073, "C2H2(g)": 0.032}, "left_after_its_purge": {"Al*": 11, "CHCN*": 2.9, "CH2C(CH2)N*": 1.3, "N*": 0.24, "AlH*": 0.22, "C*": 0.071}, "change_in_solids": {"Al(s)": 11000000}}]}, "simulated_window_up_to_400_°C": {"rev-vdW-DF2": "none", "r²SCAN+rVV10": "none", "optB88-vdW": "none", "RPBE": "none", "agreement": "No functional has one.", "rev-vdW-DF2, if every adsorbate crowds every other": "none"}}